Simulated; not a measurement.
{"formula": "K2FeF4", "space_group": "I4/mmm", "property": "Bader charges", "method": {"name": "r²SCAN+U (U = 2.5 eV on Fe), with Bader's analysis of the density", "program": "our DFT code", "known_error": "In our tests on over 100 crystals, our DFT code's and VASP's mean charges of an element differed by 0.01 e in the median, and by about 0.3 e at most, in perchlorates, where our DFT code's match a calculation with all the electrons."}, "notes": ["A Bader charge is not an oxidation state: in a salt it's usually smaller, and in an alloy it also counts how the atoms share the space.", "Our own script averages the atoms' charges, and gives any maximum of the density on a bond between two like atoms of a non-metal or metalloid to those atoms.", "The remaining notes are on the crystal's structure and ground state.", "In our tests on five chlorides and bromides, the gap in r²SCAN with a U was up to 1.5 eV too narrow. We have tested no fluoride, whose gap may be several eV too narrow.", "r²SCAN+U can choose the wrong magnetic order, or give one to a crystal that really has none."], "structure": {"cell": {"a": 4.175, "c": 12.849}, "sites": [["K", "4e", 0, 0, 0.3584], ["Fe", "2a", 0, 0, 0], ["F", "4c", 0, 0.5, 0], ["F", "4e", 0, 0, 0.1565]], "relaxed_in": "r²SCAN+U (U = 2.5 eV on Fe)", "starting_structure": "a calculated one from the Materials Cloud three-dimensional crystals database, as copied in the data set Massive Atomic Diversity"}, "values": {"mean_charges_e": {"K": 0.89, "Fe": 1.57, "F": -0.84}, "mean_basin_volumes_Å3": {"K": 19.5, "Fe": 9.2, "F": 15.6}}, "ground_state": {"method": "r²SCAN+U", "program": "our DFT code", "energy_above_hull_meV_per_atom": 0, "magnetic_order": "antiferromagnetic"}, "run_times": {"this_property": ["Our DFT code, r²SCAN+U single point with Bader charges (14 atoms, 200 k-points, spin-polarised): 18 s on 16 vCPUs (AMD EPYC)."]}}